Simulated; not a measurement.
{"formula": "NiS", "space_group": "R3m", "property": "relaxed structure and ground state", "method": {"name": "OFR2", "program": "VASP 6.6.1", "in_general": "The crystal is relaxed with density functional theory in VASP, a plane-wave PAW code, using OFR2, a meta-GGA functional that takes the density's Laplacian in place of the orbitals' kinetic energy, with spin. DFT starts from a learned potential's guess (PET-MAD or PET-OMat) where that lies near the starting structure, and from the starting structure too where the guess goes far. A few collinear magnetic orders are tried wherever a moment survives, and the relaxation keeps the starting symmetry unless such an order lowers it. All this is at 0 K, for perfectly ordered crystals, without zero-point energy, spin–orbit coupling, a Hubbard U or long-range dispersion forces. VASP gives the energies, forces and stresses, and our own optimiser moves the atoms and the cell, with the stress corrected for the finite cutoff. In our tests 14 of 17 magnets with up to four atoms gave a result, for 4 to 38 core-hours each, and most larger ones hadn't after three hours on 16 CPUs. Its stress missed its energy's slope by enough to move the volumes of elemental H, Mn and Fe by 4 to 5%, and its forces on Zr were noisy by up to 0.08 eV/Å. Two elements that it doesn't take here converged in it to energies that seem too low by over 0.1 eV per atom, and a compound could do the same.", "caveats": ["In our tests this functional took one or more elements, which it isn't run on, to energies that seem too low by over 0.1 eV per atom. A compound could do the same."]}, "structure": {"cell": {"a": 9.469, "c": 3.122}, "sites": [["Ni", "9b", 0.0876, 0.9124, 0], ["S", "9b", 0.221, 0.779, 0.1441]], "relaxed_in": "OFR2", "starting_structure": "a measured one from the Crystallography Open Database", "before_relaxation": {"space_group": "R3m", "cell": {"a": 9.607, "c": 3.143}, "sites": [["Ni", "9b", 0.0877, 0.9123, 0], ["S", "9b", 0.2211, 0.7789, 0.1421]]}}, "values": {"volume_Å3_per_atom": 13.47, "density_g_per_cm3": 5.59, "formation_energy_eV_per_atom": -0.441, "band_gap_eV": 0.0, "magnetic_order": "none"}, "measured": ["Measured at an unlisted temperature: a = 9.607 Å and c = 3.143 Å (Grice and Ferguson, The Canadian Mineralogist 12, 248, 1974; COD 9004078). The relaxed volume is 3.5% smaller. In the measured cell, the relaxed fractional coordinates put every atom within 0.01 Å of its measured place."], "notes_on_the_results": {"notes": ["Relaxed NiS: space group R3m, 6 atoms in the primitive cell, 13.47 Å³ per atom, 5.59 g/cm³", "Neighbours: Ni has 5 S (1 at 2.23, 2 at 2.24 and 2 at 2.34 Å) and 2 Ni at 2.49 Å. S has 5 Ni (1 at 2.23, 2 at 2.24 and 2 at 2.34 Å).", "Formation energy: −0.441 eV per atom, from ferromagnetic fcc Ni (space group Fm-3m) and orthorhombic S₈ (space group Fddd).", "Magnetism: no moments. No lower state came from starting with parallel or opposed spins.", "Band gap (OFR2): none, so it is a metal. The density of states at the Fermi level, averaged over about 0.1 eV, is 0.48 per eV per atom."]}, "run_times": {"this_calculation": ["VASP, OFR2 single point, 6 runs (6 atoms): from 1.9 min (350 k-points, light settings) to 3.5 min (350 k-points, spin-polarised, light settings) on 4 vCPUs, summing to 15 min.", "VASP, OFR2 single point, 5 runs (spin-polarised, light settings): from 2.1 min (6 atoms, 350 k-points) to 5.7 min (12 atoms, 180 k-points) on 16 vCPUs, summing to 20 min.", "The learned potential PET-OMat, finite-difference Hessian to precondition DFT's relaxation (6 atoms): 10 s on 4 vCPUs (AMD EPYC).", "VASP, OFR2 relaxation (6 atoms, 250 k-points, 4 steps): 2.2 min on 16 vCPUs (Intel Xeon).", "VASP, OFR2 single point with band energies (6 atoms, 686 k-points, bands at 184 k-points): 2.6 min on 16 vCPUs (AMD EPYC).", "Together these used 7.6 vCPU-hours."]}}